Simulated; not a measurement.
{"formula": "Na2Te2O5", "space_group": "C2/c", "property": "point defect", "of": {"defect": "Pr on Na's site", "site": ["Na", "8f", 0.1709, 0.0068, 0.706]}, "method": {"name": "DD-RSH-CAM supercell at one k-point, with the atoms held where r²SCAN left them after a search in PBEsol, and corrected for its size, with the 4f electrons of Pr held in the core, as many as Pr³⁺ has", "program": "VASP 6.6.1, with our DFT code for the band gap and the permittivities, and pydefect 0.10.1 for the correction", "known_error": "This sort of defect wasn't checked systematically, but donors' levels deeper than 0.1 eV were 0.4 eV from measured ones on average, and anion vacancies' 0.2 eV; any level at which the 4f shell of Pr gains or loses an electron is missing, and so is any charge that needs one."}, "notes": ["Charges from +2 to 0 were calculated, in a supercell of 72 atoms whose images lie 9.8 Å apart. There, at one mean-value k-point, away from Γ, VASP relaxed twelve defect structures with PBEsol, and then, with r²SCAN, the best at each charge that the defect held. A relaxation stops, often at its first step in the second functional, once it is predicted to gain under 4 meV more in the first or 8 meV in the second, and that gain is counted. One that runs out of steps may have up to 50 meV left. The size correction (after Kumagai and Oba) uses a static permittivity of 6 to 40 by axis. Of two sites it is on the one that is lowest at a charge of +2, by 0.18 eV in PBEsol. Its other charges were started only there, and on another site its levels may differ.", "Only the nearest neighbours are listed, so longer bonds may be left out.", "In our tests on nine oxides of Zn, Cd or main-group metals, DD-RSH-CAM's gap was always wider than the measured one, by 0.7 eV on average. So this gap may be too wide, and levels may lie nearer one edge or both than is given.", "The remaining notes are on the crystal's structure and ground state.", "The gap in r²SCAN is typically 20 to 30% too narrow, by our tests."], "caution": "Some of these results are doubtful; see the notes after them.", "values": {"host_band_gap_eV": 5.4, "stable_charges": [2, 0], "further_charges_may_be_stable": true, "transition_levels": [{"charges": "+2/0", "above_valence_band_eV": 3.48, "below_conduction_band_eV": 1.92}]}, "structure": {"cell": {"a": 23.513, "b": 4.894, "c": 9.741, "beta": 102.63}, "sites": [["Na", "8f", 0.0511, 0.0174, 0.4111], ["Na", "8f", 0.1709, 0.0068, 0.706], ["Te", "8f", 0.06, 0.4954, 0.1779], ["Te", "8f", 0.1896, 0.4114, 0.4537], ["O", "8f", 0.046, 0.47, 0.861], ["O", "8f", 0.0523, 0.1194, 0.1549], ["O", "8f", 0.1459, 0.4958, 0.248], ["O", "8f", 0.1475, 0.0989, 0.4621], ["O", "8f", 0.2469, 0.252, 0.3654]], "relaxed_in": "r²SCAN", "starting_structure": "a measured one from the Crystallography Open Database"}, "ground_state": {"method": "r²SCAN", "program": "our DFT code", "energy_above_hull_meV_per_atom": 0, "magnetic_order": "none"}, "notes_on_the_results": {"notes": ["VASP then ran DD-RSH-CAM on three of the defect's structures and on the perfect cell, with the atoms held. Those are the states that were stable in r²SCAN or might become so, and the hybrid hasn't tested any other charge. The valence-band top is the perfect cell's highest level, moved by r²SCAN's step from its k-point to the true top, and the gap of 5.4 eV is DD-RSH-CAM's by our DFT code. These values leave out spin–orbit coupling, which narrows the ground state's gap by 0.04 eV. DD-RSH-CAM's share of exact exchange falls from 100% at short range to 28% at long range, which is the inverse of the crystal's electronic permittivity, and is half way between at 0.4 Å.", "As the Fermi level rises through the gap, the defect's charge goes from +2 to 0. (+2/0) lies 3.48 eV above the valence-band top and 1.92 eV below the conduction-band bottom. It takes more than one electron at once (negative U), and there the charge +1 lies 0.30 eV higher. No negative state was found to be stable in the gap.", "Counting from the valence-band top, the study from r²SCAN's energies, in HSE06's gap of 4.1 eV, has (+2/0) at 2.56 eV. That puts (+2/0) 1.53 eV below HSE06's conduction-band bottom.", "At a charge of +2, it has 7 O at 2.39 to 2.59 Å, where Na had 7 O at 2.36 to 2.79 Å. At a charge of 0, it has 7 O at 2.29 to 2.71 Å, where Na had 7 O at 2.36 to 2.79 Å, and lies 0.3 Å off the site.", "At a charge of +1, DD-RSH-CAM leaves a force of 1.1 eV/Å, net of any in the perfect cell, on an atom of a localised state that misses being stable by 0.30 eV, so that state might gain up to some tenths of an eV by relaxing.", "The 4f electrons of Pr are held in the core, so any band edge, level or trapping that they would bring is left out. No run was made at a negative charge, since the search stops where PBEsol shows no level of the defect's own for more electrons, so such a state isn't ruled out."]}, "run_times": {"this_property": ["Our DFT code, r²SCAN DFPT permittivity and Born charges with their ground state (36 atoms, 25 k-points, further k-points of its own for the field's response): 6 s on one H100 GPU.", "Our DFT code, RPA@r²SCAN dielectric matrix at one q-point with its ground state (36 atoms, 3 k-points, 2,281 empty bands, 100 eV screening cutoff): 2.5 min on 16 vCPUs (AMD EPYC).", "Our DFT code, DD-RSH-CAM single point (36 atoms, 10 k-points): 2.6 min on 16 vCPUs (AMD EPYC).", "Our DFT code, DD-RSH-CAM's screened stand-in single point with band energies (36 atoms, 10 k-points, bands at 4 k-points): 4.5 min on 16 vCPUs (Intel Xeon).", "Our DFT code, r²SCAN single point (36 atoms, 25 k-points): 34 s on 4 vCPUs (Intel Xeon Platinum 8259CL).", "Our DFT code, HSE06 single point with band energies (36 atoms, 10 k-points, bands at 4 k-points): 4.7 min on 16 vCPUs (Intel Xeon).", "Our DFT code, r²SCAN single point with band energies (36 atoms, 36 k-points, bands at 4 k-points): 36 s on 4 vCPUs (Intel Xeon 6975P-C).", "Our DFT code, r²SCAN DFPT Γ-point phonons, permittivity and Born charges with their ground state (36 atoms, 25 k-points, further k-points of its own for the field's response): 8 s on one H100 GPU.", "pydefect, finite-size charge corrections, 11 runs: 2 to 3 s each on 4 vCPUs (AMD EPYC), summing to 24 s.", "Its runs, timed or not, include those on the perfect crystal, and the semilocal search for the defect's structures."]}}